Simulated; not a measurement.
{"formula": "MgZrSb2", "space_group": "Imm2", "property": "Mössbauer parameters", "of": {"nucleus": "121Sb"}, "method": {"name": "r²SCAN+rVV10", "program": "dft", "known_error": "In our tests its isomer shifts missed 16 measured ones by 0.5 mm/s on average, and its quadrupole couplings missed 83 measured ones of various elements, three of them Sb's, by 10% in the median."}, "notes": ["The parameters are for atoms at rest. Velocities are for the γ ray of 37.13 keV. The coupling is eQVzz, for the ground level's tabulated quadrupole moment Q of −543 mb (Stone, IAEA, INDC(NDS)-0833, 2021). A site's number counts its element's sites in the structure's order.", "The isomer shift is against InSb, from the density at the nucleus by a straight line that is fitted to the measured shifts of 16 sites. In our tests that line put InSb itself at +0.47 mm/s, and not at zero. How well it ranks similar crystals hasn't been tested.", "Spin–orbit coupling is left out, which can move the gradients at and beside Sb. In our tests it moved some heavy elements' by next to nothing, and Bi's in Bi₂Se₃ by over half."], "structure": {"cell": {"a": 4.081, "b": 13.472, "c": 7.484}, "sites": [["Mg", "4d", 0, 0.1213, 0], ["Zr", "4d", 0, 0.3717, 0.0147], ["Sb", "2a", 0, 0, 0.3461], ["Sb", "2b", 0, 0.5, 0.3281], ["Sb", "4d", 0, 0.2544, 0.6805]], "relaxed_in": "r²SCAN+rVV10", "starting_structure": "a calculated one from the Alexandria database"}, "values": {"sites": {"Sb1": {"isomer_shift_mm_per_s": 0.85, "quadrupole_coupling_mm_per_s": -2.05, "Vzz_1e21_V_per_m2": 4.69, "asymmetry": 0.36, "Vzz_axis": "along a"}, "Sb2": {"isomer_shift_mm_per_s": 0.91, "quadrupole_coupling_mm_per_s": -1.72, "Vzz_1e21_V_per_m2": 3.92, "asymmetry": 0.35, "Vzz_axis": "along a"}, "Sb3": {"isomer_shift_mm_per_s": 0.92, "quadrupole_coupling_mm_per_s": 3.77, "Vzz_1e21_V_per_m2": -8.59, "asymmetry": 0.58, "Vzz_axis": "towards a neighbouring Zr"}}, "mean_isomer_shift_mm_per_s": 0.9}, "ground_state": {"method": "r²SCAN+rVV10", "program": "dft", "energy_above_hull_meV_per_atom": 62, "magnetic_order": "none"}, "notes_on_the_results": {"notes": ["By Löwdin's projections, Sb1's valence shell holds 1.66 s and 3.99 p electrons, of which the p orbital along the axis of Vzz holds 1.24 electrons, and the two across it 1.38 each on average; Sb2's valence shell holds 1.73 s and 4.33 p electrons, of which the p orbital along the axis of Vzz holds 1.46 electrons, and the two across it 1.43 each on average; Sb3's valence shell holds 1.68 s and 4.13 p electrons, of which the p orbital along the axis of Vzz holds 1.37 electrons, and the two across it 1.38 each on average. These counts move charge from anions to cations, so they compare only between sites with like neighbours, and to about 0.03 electron. In our tests an imbalance of under 0.2 electron followed the gradient poorly. In a few test crystals an s electron was worth about −19 mm/s of shift, and a p electron +1."]}, "run_times": {"this_property": ["r²SCAN+rVV10 single point with electric field gradients, 2 runs (8 atoms): 15 s (1,024 k-points) and 45 s (1,920 k-points) on 16 vCPUs.", "r²SCAN+rVV10 single point (8 atoms, 480 k-points): 12 s on 16 vCPUs (AMD EPYC).", "Together these used 19 vCPU-minutes."]}}